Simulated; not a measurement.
{"formula": "NdCoGe3", "space_group": "I4mm", "property": "surface energy and work function", "of": {"face": "(1 0 1)", "terminations": ["Nd, with Ge at 0.95 Å beneath it as cut", "Ge, with Ge at 0.69 Å and Co at 1.61 Å beneath it as cut"]}, "method": {"name": "r²SCAN on a slab", "program": "our DFT code", "known_error": "In our r²SCAN tests, work functions were 0.2 eV too low on average and up to 0.7 (37 faces of 16 crystals), and five elements' mean surface energies within 21% of measurement; compounds' are untested."}, "notes": ["The slab has no spin, so any moment that Co would take up at the face is left out.", "The surface stress is rough: in our test on one face of a metal, it went from 0.8 to 1.9 N/m with the mesh and the thickness.", "The cut breaks 26.1 Nd–Ge (3.10 to 3.33 Å), 8.7 Nd–Co (3.45 Å), 4.3 Co–Ge (2.33 Å) and 4.3 Ge–Ge (2.76 Å) bonds per nm², for the two new faces together.", "The slab's two sides differ, so its energy and stress are their means, and any pair of numbers is in the order of the terminations.", "The slab is bare and stoichiometric. A learned potential (PET-OMat) chose its cut and starting positions, from which r²SCAN relaxed it, with its middle held. A reconstruction may have been missed, and no other thickness was tried.", "The remaining notes are on the crystal's structure and ground state.", "Nd is calculated as trivalent, with its 4f electrons held in the core, so their moment and levels are left out. Its PAW file is pslibrary's, regenerated with an added f projector that was set by agreement with VASP."], "caution": "The crystal's structure or ground state is in some doubt; see the notes after the results.", "values": {"mean_surface_energy_J_per_m2": 1.19, "work_function_eV": [2.45, 4.76], "mean_tensile_surface_stress_averaged_over_directions_N_per_m": 1.7, "outer_atoms_move_out_from_slab_middle_A": [{"Nd": -0.28}, {"Ge": -0.03}]}, "structure": {"cell": {"a": 4.297, "c": 9.807}, "sites": [["Nd", "2a", 0, 0, 0], ["Co", "2a", 0, 0, 0.3333], ["Ge", "2a", 0, 0, 0.5647], ["Ge", "4b", 0, 0.5, 0.2409]], "relaxed_in": "r²SCAN", "starting_structure": "a calculated one from the Materials Project", "slab": {"atoms": 20, "thickness_A": 15.7, "surface_cell": {"a": 4.3, "b": 5.77, "gamma": 111.9}}}, "ground_state": {"method": "r²SCAN", "program": "our DFT code", "energy_above_hull_meV_per_atom": 0, "magnetic_order_without_4f_moments": "none"}, "notes_on_the_results": {"notes": ["Another cut of this face gives 1.18 J/m², as the mean of its two sides.", "The remaining notes are on the crystal's structure and ground state.", "Learned potentials relaxed some other structures of this formula and put them higher, and DFT didn't calculate them, so one may still be lower."]}, "run_times": {"this_property": ["The learned potential PET-OMat, first guess at the structure, which DFT may not use (5 atoms): 9 s on 4 vCPUs (AMD EPYC).", "The learned potential PET-OMat, screening and relaxations of candidate slabs, 3 runs (at most 112 atoms): from 27 s (1 face) to 2.4 min (12 faces) on 16 vCPUs, summing to 3.5 min.", "Our DFT code, r²SCAN relaxation in a fixed cell, 5 runs (cell with vacuum): from 18 s (15 atoms, 81 k-points, 5 steps) to 2.5 min (40 atoms, 35 k-points, 6 steps) on 16 vCPUs (AMD EPYC), summing to 4.8 min.", "Our DFT code, r²SCAN single point, 5 runs: from 34 s (5 atoms, 2,418 k-points) to 3.0 min (40 atoms, 70 k-points, cell with vacuum) on 16 vCPUs (AMD EPYC), summing to 6.2 min.", "Our DFT code, r²SCAN single point, 4 runs: from 52 s (15 atoms, 169 k-points, cell with vacuum) to 71 s (5 atoms, 2,873 k-points) on 4 vCPUs (AMD EPYC), summing to 3.9 min.", "Together these used 4.1 vCPU-hours.", "These runs were for 5 cuts of its faces together."]}}